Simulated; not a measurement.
{"formula": "La6Mg2Ag", "space_group": "C2/m", "property": "Bader charges", "method": {"name": "r²SCAN, with Bader's analysis of the density", "program": "our DFT code", "known_error": "In our tests on over 100 crystals, our DFT code's and VASP's mean charges of an element differed by 0.01 e in the median, and by about 0.3 e at most, in perchlorates, where our DFT code's match a calculation with all the electrons."}, "notes": ["Sites are numbered by element in the order of the structure's list, and are given only where an element's atoms differ by 0.05 e or more.", "A Bader charge is not an oxidation state: in a salt it's usually smaller, and in an alloy it also counts how the atoms share the space.", "Our own script averages the atoms' charges, and gives any maximum of the density on a bond between two like atoms of a non-metal or metalloid to those atoms.", "Electrons between the atoms, as in an electride, count as an atom's unless the density has a maximum there."], "caution": "The crystal's structure or ground state is in some doubt; see the notes after the results.", "values": {"mean_charges_e": {"La": 0.24, "Mg": 0.26, "Ag": -1.99}, "charges_of_unlike_sites_e": {"La1": 0.1, "La2": 0.29, "La3": 0.34}, "mean_basin_volumes_Å3": {"La": 35.8, "Mg": 20.4, "Ag": 37.4}}, "structure": {"cell": {"a": 17.121, "b": 3.735, "c": 11.707, "beta": 128.42}, "sites": [["La", "4i", 0.0475, 0, 0.6894], ["La", "4i", 0.2984, 0, 0.399], ["La", "4i", 0.3239, 0, 0.9649], ["Mg", "4i", 0.4188, 0, 0.7749], ["Ag", "2a", 0, 0, 0]], "relaxed_in": "r²SCAN", "starting_structure": "a calculated one from the Alexandria database"}, "ground_state": {"method": "r²SCAN", "program": "our DFT code", "energy_above_hull_meV_per_atom": 74, "magnetic_order": "antiferromagnetic", "kind_of_order_is_decided_in_this_method": false}, "notes_on_the_results": {"notes": ["The remaining notes are on the crystal's structure and ground state.", "The magnetic order is undecided, since the lowest states are too close to rank with confidence. DFT often gives a metal weak moments that the real one lacks, so this one's may not be real."]}, "run_times": {"this_property": ["Our DFT code, r²SCAN single point with Bader charges, 2 runs (9 atoms, 324 k-points, spin-polarised): 4.6 to 15 min each on 16 vCPUs (AMD EPYC)."]}}